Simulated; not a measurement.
{"formula": "Sr2DyCu2GaO7", "space_group": "Ima2", "property": "surface energy and band edges", "of": {"face": "(1 0 1)", "terminations": ["half a plane of O, with Dy at 0.95 Å, Cu at 1.33 Å, Sr at 1.73 Å, GaO3 at 1.97 Å, 2 O at 2.59 Å and SrO2 at 2.78 Å beneath it as cut", "Cu, with SrO2 at 0.42 Å, half a plane of O at 0.63 Å and GaO3 at 1.23 Å beneath it as cut"]}, "method": {"name": "r²SCAN on a slab", "program": "our DFT code"}, "notes": ["The cut isn't flat, but goes round some atoms.", "The cut breaks 12.5 Sr–O (2.62 to 2.87 Å), 6.2 Cu–O (1.92 to 1.93 Å), 6.2 Dy–O (2.39 to 2.43 Å) and 1.6 Ga–O (1.90 Å) bonds per nm², for the two new faces together.", "The slab's two sides differ, so its energy and stress are their means, and any pair of numbers is in the order of the terminations.", "The slab is bare and stoichiometric. A learned potential (PET-OMat) chose its cut.", "The remaining notes are on the crystal's structure and ground state.", "Dy is calculated as trivalent, with its 4f electrons held in the core, so their moment and levels are left out. Its PAW file is pslibrary's, regenerated with an added f projector that was set by agreement with VASP.", "A non-collinear magnetic order, of which none was calculated, may be lower.", "r²SCAN can choose the wrong magnetic order, or give one to a crystal that really has none."], "caution": "Some of these results are doubtful; see the notes after them.", "values": {"mean_surface_energy_J_per_m2": null, "ionisation_energy_eV": null, "electron_affinity_eV": null}, "structure": {"cell": {"a": 22.895, "b": 5.457, "c": 5.366}, "sites": [["Sr", "8c", 0.1507, 0.0151, 0], ["Dy", "4a", 0, 0, 0.0025], ["Cu", "8c", 0.0709, 0.5007, 0.0029], ["Ga", "4b", 0.25, 0.5699, 0.9598], ["O", "4b", 0.25, 0.6165, 0.6093], ["O", "8c", 0.0618, 0.2462, 0.2494], ["O", "8c", 0.0641, 0.753, 0.7561], ["O", "8c", 0.176, 0.0411, 0.5239]], "relaxed_in": "r²SCAN", "starting_structure": "a calculated one from the Materials Project", "slab": {"atoms": 78, "thickness_A": 15.7, "surface_cell": {"a": 5.46, "b": 12.07, "gamma": 103.1}}}, "ground_state": {"method": "r²SCAN", "program": "our DFT code", "energy_above_hull_meV_per_atom": 0, "magnetic_order_without_4f_moments": "antiferromagnetic"}, "notes_on_the_results": {"notes": ["As cut, the slab seems to have an electric field inside, from a polar cut or from charge that passes between its sides, and it wasn't relaxed. Another termination of this face needn't have one. Such a field tilts a slab's levels, and makes its energy depend on its thickness. So its figures are unreliable, and none is given as a value.", "The remaining notes are on the crystal's structure and ground state.", "Without a U, the gap in r²SCAN of a compound with moments on an open d shell can be several times too narrow."], "on_the_method": {"known_error": "None applies, since it gives no value."}}, "run_times": {"this_property": ["The learned potential PET-OMat, first guess at the structure, which DFT may not use (26 atoms): 9 s on 4 vCPUs (AMD EPYC).", "The learned potential PET-OMat, screening and relaxations of candidate slabs, 7 runs: from 64 s (at most 96 atoms, 1 face) to 6.4 min (at most 200 atoms, 8 faces) on 16 vCPUs, summing to 18 min.", "Our DFT code, r²SCAN single point, 31 runs (spin-polarised): from 67 s (78 atoms, 8 k-points, cell with vacuum) to 45 min (104 atoms, 32 k-points, cell with vacuum) on 16 vCPUs, summing to 5.5 h.", "Our DFT code, r²SCAN single point, 9 runs (spin-polarised, cell with vacuum): from 11 min to 36 min (both of those: 130 atoms, 44 k-points) on 32 vCPUs, summing to 3.2 h.", "Our DFT code, r²SCAN relaxation in a fixed cell, 8 runs (spin-polarised, cell with vacuum): from 2.3 min (78 atoms, 10 k-points, 7 steps) to 18 min (104 atoms, 15 k-points, 5 steps) on 16 vCPUs, summing to 73 min.", "Our DFT code, r²SCAN relaxation in a fixed cell, 4 runs (spin-polarised, cell with vacuum): from 23 min (130 atoms, 21 k-points, 8 steps) to 32 min (156 atoms, 15 k-points, 6 steps) on 32 vCPUs (Intel Xeon), summing to 1.8 h.", "Our DFT code, HSE06 single point with band energies (26 atoms, 25 k-points, bands at 5 k-points, spin-polarised): 24 min on 16 vCPUs (AMD EPYC).", "Our DFT code, r²SCAN single point with band energies (26 atoms, 25 k-points, bands at 1 k-point, spin-polarised): 82 s on 4 vCPUs (Intel Xeon).", "Our DFT code, r²SCAN single point with band energies (156 atoms, 32 k-points, bands at 17 k-points, spin-polarised, cell with vacuum): 37 min on 32 vCPUs (Intel Xeon).", "Our DFT code, r²SCAN single point with band energies (26 atoms, 64 k-points, bands at 1 k-point, spin-polarised): 40 s on 16 vCPUs (Intel Xeon).", "Our DFT code, HSE06 single point, with its SCF unconverged, 4 runs (78 atoms, 8 k-points, spin-polarised, cell with vacuum): 36 min to 1.8 h each on 32 vCPUs (Intel Xeon), summing to 4.3 h.", "Our DFT code, HSE06 single point, unfinished (78 atoms, 8 k-points, spin-polarised, cell with vacuum): 5.0 h on 32 vCPUs (Intel Xeon).", "Our DFT code, HSE06 single point, out of memory (104 atoms, 6 k-points, spin-polarised, cell with vacuum): 64 s on 16 vCPUs (Intel Xeon).", "Together these used 596 vCPU-hours.", "These runs were for 8 cuts of its faces together."]}}